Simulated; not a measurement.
{"formula": "C4H4CuN2O4Re", "space_group": "P2_1/c", "property": "Bader charges", "method": {"name": "r²SCAN+rVV10, with Bader's analysis of the density", "program": "our DFT code", "known_error": "In our tests on over 100 crystals, our DFT code's and VASP's mean charges of an element differed by 0.01 e in the median, and by about 0.3 e at most, in perchlorates, where our DFT code's match a calculation with all the electrons."}, "notes": ["Sites are numbered by element in the order of the structure's list, and are given only where an element's atoms differ by 0.05 e or more.", "A Bader charge is not an oxidation state: in a salt it's usually smaller, and in an alloy it also counts how the atoms share the space.", "Our own script averages the atoms' charges, and gives any maximum of the density on a bond between two like atoms of a non-metal or metalloid to those atoms.", "The values leave out spin–orbit coupling.", "The remaining notes are on the crystal's structure and ground state.", "r²SCAN binds monovalent Cu in oxides too weakly against divalent Cu and the metal, by about 0.1 eV for each Cu atom in our test against measurement. So it makes Cu₂O unstable against CuO and Cu, though the real one is stable.", "r²SCAN+rVV10 puts Cu's and Ag's filled d levels too high, so such a compound's gap is typically 0.6 to 1.1 eV too narrow, and can close."], "structure": {"cell": {"a": 7.785, "b": 11.88, "c": 9.836, "beta": 125.77}, "sites": [["Cu", "4e", 0.0074, 0.0333, 0.1681], ["Re", "4e", 0.0859, 0.2488, 0.4516], ["C", "4e", 0.3484, 0.5753, 0.9563], ["C", "4e", 0.351, 0.0302, 0.8411], ["C", "4e", 0.4379, 0.5555, 0.5826], ["C", "4e", 0.4467, 0.0922, 0.4051], ["O", "4e", 0.0063, 0.6215, 0.527], ["O", "4e", 0.0627, 0.6378, 0.0584], ["O", "4e", 0.065, 0.2475, 0.7666], ["O", "4e", 0.3483, 0.2295, 0.6157], ["N", "4e", 0.2872, 0.5251, 0.4237], ["N", "4e", 0.2921, 0.0172, 0.3597], ["H", "4e", 0.2256, 0.6356, 0.923], ["H", "4e", 0.2307, 0.0538, 0.7125], ["H", "4e", 0.3879, 0.6008, 0.6494], ["H", "4e", 0.4048, 0.1669, 0.3288]], "relaxed_in": "r²SCAN+rVV10", "starting_structure": "a measured one from the Crystallography Open Database"}, "values": {"mean_charges_e": {"Cu": 0.84, "Re": 2.89, "C": 0.53, "O": -0.95, "N": -1.3, "H": 0.14}, "charges_of_unlike_sites_e": {"O1": -1.03, "O2": -0.91, "O3": -0.95, "O4": -0.93}, "mean_basin_volumes_Å3": {"Cu": 12.8, "Re": 11.7, "C": 10.0, "O": 17.2, "N": 12.9, "H": 5.3}}, "ground_state": {"method": "r²SCAN+rVV10", "program": "our DFT code", "energy_above_hull_meV_per_atom": 218, "magnetic_order": "none"}, "notes_on_the_results": {"notes": ["The basins leave out 2% of the cell, where the density is under 0.001 electrons per bohr³.", "The remaining notes are on the crystal's structure and ground state.", "Its volume ends 6% smaller than in the measured structure from which it began. The calculation leaves out thermal and zero-point expansion."]}, "run_times": {"this_property": ["Our DFT code, r²SCAN+rVV10 single point with Bader charges (64 atoms, 60 k-points): 52 s on 16 vCPUs (AMD EPYC)."]}}